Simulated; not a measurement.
{"material": "amorphous Si₅₉Mg₂₄P₁₇ oxide", "family": "silicate glasses and oxynitrides", "design": {"base": "Si", "second": "Mg", "second_percent": 24, "third": "P", "third_percent": 17, "fourth": null, "fourth_percent": 0, "nitrogen": 0}, "nominal_atomic_percent": {"Mg": 8.44, "O": 64.85, "P": 5.98, "Si": 20.74}, "method": "The learned potential PET-MAD-S 1.6 cooled 6 melts of about 101 atoms (starting temperature 3600 to 4300 K) at 78 to 95 K/ps, with its pressure corrected to DFT's, to 45% of their starting temperature, and then to 300 K in a few ps. r²SCAN+rVV10 then relaxed each glass's atoms and volume at 0 K. Springs kept the hot anions from pairing. So fast a quench leaves more disorder than a real glass has, and the composition may really crystallise or unmix. VASP then calculated the cells in r²SCAN+rVV10 at one k-point, without spin. A cell counts as relaxed if no force is over 0.15 eV/Å. A learned potential proposes how the ions follow a strain or a field, and directions in which it slides are pinned. That can leave one cell's modulus a fifth too high. The moduli are Voigt's averages, an upper bound. Neighbours are counted within 1.32 times the cation's usual distance to its three nearest anions, and their means are over the cations. The mean bond length averages each kind of bond's median. The formation energy is from the elements' crystals and molecules, whose runs had their own cutoff and k-meshes, with no correction. The electrons' responses are plain r²SCAN's. The spectrum is of independent electrons on a finer mesh, with the empty bands raised by HSE06's shift. Tauc's line is fitted where α is 30,000 to 200,000 per cm, and no gap is given where it ends well below the cells' lowest transitions. The index is at 633 nm, from ε∞ in a finite field, with that spectrum's dispersion.", "check_against_measurements": {"summary": "Against measurements on dense films and bulk glasses of oxides and oxynitrides, this method's mean error, and its root-mean-square error in a change, were: density 1% low and 5% (45 cases); Young's modulus 18% low and 21% (29 cases); index 1% high and 3% (34 cases); dielectric constant κ 3% low and 37% (76 cases); Tauc gap 13% low and 23% (31 cases, and 1 with no value). Over amorphous materials of all sorts, they were 1% high and 2% for 50 bond lengths, and 1% high and 13% for 53 coordination numbers. No formation energy or thermal conductivity was compared.", "properties": {"density": {"bar": "met", "least_change_taken_as_resolved": "12%"}, "Young's modulus": {"bar": "missed, with an error in a change of 21% (23% among films), against a bar of 11% and 64% for predicting no change", "least_change_taken_as_resolved": "26%"}, "refractive index": {"bar": "missed, with an error in a change of 4.1% among films, against a bar of 3.5% and 19% for predicting no change", "least_change_taken_as_resolved": "7%"}, "dielectric constant κ": {"bar": "missed, with an error in a change of 37% (45% among films), against a bar of 15% and 90% for predicting no change", "least_change_taken_as_resolved": "57%"}, "Tauc gap": {"bar": "missed, with an error in a change of 23%, against a bar of 9% and 39% for predicting no change", "least_change_taken_as_resolved": "26%"}, "mean bond length": {"bar": "missed, with an error in a change of 2.7% among films, against a bar of 2% and 22% for predicting no change", "least_change_taken_as_resolved": "4%"}, "mean coordination number": {"bar": "missed, with an error in a change of 13% (15% among films), against a bar of 10% and 69% for predicting no change", "least_change_taken_as_resolved": "17%"}}}, "density_g_per_cm3": {"mean": 2.503, "standard_error": 0.042, "cells": 6}, "youngs_modulus_gpa": {"mean": 69.324, "standard_error": 4.094, "cells": 6}, "refractive_index": {"mean": 1.517, "standard_error": 0.012, "cells": 4}, "static_dielectric_constant": {"mean": 5.103, "standard_error": 0.195, "cells": 4}, "tauc_gap_ev": {"mean": 6.76, "standard_error": 0.149, "cells": 4}, "mean_coordination": {"mean": 4.146, "standard_error": 0.039, "cells": 6}, "mean_bond_length_angstrom": {"mean": 1.711, "standard_error": 0.006, "cells": 6}, "formation_energy_ev_per_atom": {"mean": -2.856, "standard_error": 0.004, "cells": 6}, "reuss_lower_bound_on_youngs_modulus_gpa": 59.404, "neighbours": {"Mg": {"O": {"number": 4.549, "median_distance_angstrom": 2.011}}, "O": {"Mg": {"number": 0.59, "median_distance_angstrom": 2.011}, "P": {"number": 0.366, "median_distance_angstrom": 1.536}, "Si": {"number": 1.29, "median_distance_angstrom": 1.624}}, "P": {"O": {"number": 4.0, "median_distance_angstrom": 1.536}}, "Si": {"O": {"number": 4.024, "median_distance_angstrom": 1.624}}}, "spectrum": {"note": "Near and below the gap it includes the defect states that so fast a quench leaves.", "photon_energy_ev": [5.8, 6.3, 6.8, 7.3, 7.8, 8.3, 8.8, 9.3, 9.8], "epsilon_2": [0.002, 0.007, 0.027, 0.076, 0.143, 0.253, 0.443, 0.634, 0.878]}, "notes_on_the_results": {"remarks": ["HSE06's highest filled and lowest empty levels at Γ, which may be a defect's, lie 5.96, 6.05, 6.33, 5.81 eV apart in the cells. It puts the six levels on each side of the gap 1.14 eV further apart, on average, than r²SCAN does.", "Tauc's line is fitted to the cells' mean r²SCAN spectrum of independent electrons, raised by that much, where α is 30,000 to 200,000 cm⁻¹. α first reaches 10,000 cm⁻¹ at 7.00 eV and 100,000 cm⁻¹ at 8.75 eV.", "The cells' own indices are 1.484, 1.517, 1.531, 1.536, and those cells' mean density is 2.473 g/cm³."]}, "run_times": ["melt and quench on the learned potential PET-MAD-S 1.6 (with VASP's single points, to correct its pressure), 6 runs (100 to 102 atoms): 4,535 to 6,108 s each on 4 vCPUs (AMD EPYC).", "r²SCAN+rVV10 relaxation in VASP, 6 runs (100 to 102 atoms): 176 to 552 s each on 16 vCPUs (AMD EPYC, Intel Xeon).", "r²SCAN response to a field in VASP, 4 runs (100 to 102 atoms): 704 to 1,125 s each on 16 vCPUs (AMD EPYC, Intel Xeon).", "r²SCAN response to a field in VASP (again, by damped steps, as the Born charges had missed their sum rule), 2 runs (100 to 102 atoms): 773 to 914 s each on 16 vCPUs (Intel Xeon).", "r²SCAN+rVV10 force constants in VASP, 4 runs (100 to 102 atoms): 329 to 508 s each on 16 vCPUs (AMD EPYC, Intel Xeon).", "r²SCAN+rVV10 elastic constants in VASP, 6 runs (100 to 102 atoms): 524 to 1,371 s each on 16 vCPUs (AMD EPYC, Intel Xeon).", "HSE06 levels in VASP, 4 runs (100 to 102 atoms): 102 to 194 s each on 16 vCPUs (AMD EPYC, Intel Xeon).", "r²SCAN optical spectrum in VASP, 4 runs (100 to 102 atoms): 395 to 463 s each on 16 vCPUs (AMD EPYC, Intel Xeon)."]}